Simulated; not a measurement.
{"formula": "ScVO4", "space_group": "I4_1/a", "property": "large polarons", "method": {"name": "r²SCAN, by Fröhlich's model and Feynman's solution of it, from the band masses, the Born charges and the vibrations at Γ", "program": "dft", "known_error": "In our tests on six simple semiconductors and halides, the electrons' coupling lay within 20% of the value that follows from measurements in five (listed by Devreese, arXiv:cond-mat/0004497) and was half of it in CuCl (whose measured phonon we took from memory), and holes, edges of d or f bands and compounds of Pb, Bi or Po weren't tested."}, "notes": ["Masses are in electron masses, at the polar phonons' energy from each band edge, and α is the Fröhlich coupling. The model leaves out short-range forces, which can trap a carrier whatever its α.", "Here k is in the reciprocal vectors of the cell that is given.", "The remaining notes are on the crystal's structure and ground state.", "In our tests on thirteen oxides of pentavalent V, the gap in r²SCAN was from 13% narrower than the measured one to 30% wider, and more often wider."], "values": {"electron_frohlich_coupling": 3.92, "electron_polaron_binding_meV": 322, "electron_polaron_mass_m_e": null, "hole_frohlich_coupling": 3.21, "hole_polaron_binding_meV": 260, "hole_polaron_mass_m_e": null, "mean_longitudinal_polar_phonon_meV": 78}, "structure": {"origin_choice": 2, "cell": {"a": 4.851, "c": 10.622}, "sites": [["Sc", "4a", 0, 0.25, 0.125], ["V", "4b", 0, 0.25, 0.625], ["O", "16f", 0.1618, 0.0111, 0.2929]], "relaxed_in": "r²SCAN", "starting_structure": "a calculated one from the Open Quantum Materials Database"}, "ground_state": {"method": "r²SCAN", "program": "dft", "energy_above_hull_meV_per_atom": 24, "magnetic_order": "none"}, "notes_on_the_results": {"notes": ["ε∞ is 5.53 and ε₀ is 21.8, and 1/ε∞ − 1/ε₀, as a mean over directions, is 0.134. The longitudinal polar modes that screen most lie between 46 and 113 meV.", "Electrons, at Γ: the conductivity mass is 4.6, and α uses ⟨√m⟩² = 4.6. Summed over the polar modes, α is 3.92, and with a mean phonon of 78 meV the length √(ħ/2mω) is 3.3 Å. The polaron is bound by 322 meV, and its mass is 14. With the band's anisotropy, the coupling adds to the polaron's mass, to first order, as α = 4.74 would in a round band. By direction and band, the masses run from about 2.7 to 36 or more, so one mass stands for them only roughly. So heavy a carrier, with so short a length, may really be a small polaron, which this model doesn't describe. Many carriers would lie further from the edge than the band was followed, so the conductivity mass and the polaron's mass are rough. The band is no ellipsoid, and by a rough estimate its warping could change the polaron's mass by over a fifth. So the polaron's mass counts as no value. Another valley at a point near k = (0.51, 0.4, 0), 0.07 eV further from the gap, is left out.", "Holes, at Γ: the conductivity mass is 2.7, and α uses ⟨√m⟩² = 3.1, over 2 bands. Summed over the polar modes, α is 3.21, and with a mean phonon of 77 meV the length √(ħ/2mω) is 4.0 Å. The polaron is bound by 260 meV, and its mass is 7.3. With the band's anisotropy, the coupling adds to the polaron's mass, to first order, as α = 4.29 would in a round band. The bands' mixing, which is left out, would make the polaron heavier. By direction and band, the masses run from about 0.97 to 33 or more, so one mass stands for them only roughly. So heavy a carrier, with so short a length, may really be a small polaron, which this model doesn't describe. Many carriers would lie further from the edge than the band was followed, so the conductivity mass and the polaron's mass are rough. The band is no ellipsoid, and by a rough estimate its warping could change the polaron's mass by over a fifth. So the polaron's mass counts as no value.", "Each band within 0.12 eV of an edge is calculated out to 0.4 Å⁻¹ from it, and interpolated smoothly between the calculated directions. The conductivity mass is from the carriers' mean squared speed in those bands, by Boltzmann's weights. Their kT is set to two fifths of the phonons' energy, so that a parabolic band's current would be carried at that energy.", "For the coupling and the range of masses, a band is taken as a parabola in each direction, which understates α and the polaron's mass where it flattens further out. Where it doesn't reach the phonons' energy, the parabola is fitted where it comes nearest to that, and is rough. In the coupling, a split-off band counts by its Boltzmann factor at 300 K, or is left out if it's over 0.04 eV away and flat in some direction. A polaron's mass is the conductivity mass times the factor that Feynman's whole solution gives for the ellipsoid that best fits its band.", "The remaining notes are on the crystal's structure and ground state.", "The crystal lies 24 meV per atom above another structure of this formula, a measured one (COD 4501809) in space group I4_1/amd."]}, "run_times": {"this_property": ["r²SCAN DFPT Γ-point phonons, permittivity and Born charges with their ground state (12 atoms, 128 k-points, 128-point k-mesh for the field's response in a reduced basis): 1.8 min on 16 vCPUs (AMD EPYC).", "r²SCAN single point with band energies, 5 runs (12 atoms, 75 k-points): from 6 s (bands at 49 k-points) to 58 s (bands at 253 k-points) on 4 vCPUs (Intel Xeon), summing to 88 s.", "Together these used 35 vCPU-minutes."]}}